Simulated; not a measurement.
{"formula": "RbK3Ru2O8", "space_group": "P-3m1", "property": "magnetic ground state among collinear orders", "method": {"name": "r²SCAN", "program": "dft", "known_error": "On insulators without a U in our tests, it told rightly whether a magnet has a net moment or is an antiferromagnet in 124 of 135, missed measured ordered moments by 0.4 μB on average, and gave an order to 9 of 22 that really have none. Its competing phases and elements may have used any of our builds. Put on one zero, their energies agreed within 0.13 meV per atom in nine of ten, but about one magnetic run in fifty ended in another state."}, "notes": ["The moments are spins alone, and a site's is that within a sphere whose radius is about 0.4 of its atom's shortest bond. That holds only a third to three quarters of a 4d or 5d ion's spin.", "A label such as O1 counts that element's sites, in the structure's order."], "caution": "Some of these results are doubtful; see the notes after them.", "structure": {"cell": {"a": 6.15, "c": 8.33}, "sites": [["Rb", "1a", 0, 0, 0], ["K", "1b", 0, 0, 0.5], ["K", "2d", "1/3", "2/3", 0.1804], ["Ru", "2d", "1/3", "2/3", 0.6891], ["O", "2d", "1/3", "2/3", 0.4795], ["O", "6i", 0.1793, 0.8207, 0.7707]], "relaxed_in": "r²SCAN", "starting_structure": "a calculated one from the Alexandria database"}, "values": {"magnetic_order": "antiferromagnetic", "kind_of_order_is_decided_in_this_method": true, "net_moment_μB_per_formula_unit": 0.0, "site_moments_μB": {"Ru": [0.79, -0.79], "O1": [0.16, -0.16], "O2": [0.17, -0.17]}, "list_of_orders": [{"order": "the ground state's order (spins opposed in 1/3 of the Ru–Ru pairs at 4.75 Å and 2/3 at 6.28 Å)", "energy_meV_per_magnetic_atom": -3.4}, {"order": "spins opposed in 2/3 of the Ru–Ru pairs at 4.75 Å and 2/3 at 6.28 Å", "energy_meV_per_magnetic_atom": -3.3}, {"order": "spins opposed in 2/3 of the Ru–Ru pairs at 4.75 Å and 1/3 at 6.28 Å", "energy_meV_per_magnetic_atom": -3.3}, {"order": "spins opposed in 1/3 of the Ru–Ru pairs at 4.75 Å and 1/3 at 6.28 Å", "energy_meV_per_magnetic_atom": -3.3}, {"order": "spins opposed in all of the Ru–Ru pairs at 4.75 Å and all at 6.28 Å", "energy_meV_per_magnetic_atom": -0.8}, {"order": "parallel spins", "energy_meV_per_magnetic_atom": 0}]}, "ground_state": {"method": "r²SCAN", "program": "dft", "energy_above_hull_meV_per_atom": 67}, "notes_on_the_results": {"notes": ["By their coarse meshes of k-points, the list's energies can be several meV off.", "Spins are opposed in 1/3 of the Ru–Ru pairs at 4.75 Å and in 2/3 at 6.15 Å. The spins form alternating (101) layers, 4.5 Å apart.", "This is the lowest state found from nine collinear starts. The list's distances and energies, per Ru, are from rougher runs with fewer k-points, on the structure relaxed from parallel spins. With the full k-points, and relaxed only where that promised a gain, this state lies 3.4 meV per Ru below parallel spins. Relaxing this order promised next to no gain, so its structure is the one to which the parallel start relaxed. The list leaves out further states, from −0.7 up.", "Without a U, the gap in r²SCAN of a compound with moments on an open d shell can be several times too narrow.", "The ground state leaves out spin–orbit coupling, which is strong on Ru, and can change or remove the moments, and with them the order and any gap."]}}